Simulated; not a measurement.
{"formula": "K2Ti4O9", "space_group": "C2/m", "property": "phonon spectrum", "method": {"name": "harmonic phonons by finite displacements in r²SCAN", "program": "The DFT code for the forces and phonopy 4.13 for the interpolation, with our own scripts for the force constants and sums", "known_error": "In our tests of r²SCAN on insulators without moments, the highest optical frequency at Γ, without any longitudinal shift, was typically 1.3% from the measured one (91 crystals) and the entropy at 298 K 1.2% (62), with nine in ten within about 6 and 4%, but one soft polar mode was 30% too low."}, "notes": ["The force constants are from frozen waves at 6 distinct wavevectors, on a superlattice that is at least 7 Å across.", "The LO–TO splitting is from Born charges and ε∞ found by perturbation theory with r²SCAN.", "The optical frequencies at Γ are without the shift of the longitudinal modes.", "The sums over the modes are given whether or not the crystal survives to each temperature, and leave out anharmonicity and thermal expansion.", "An instability between the calculated wavevectors could be missed, as could a weak one to a uniform strain.", "The Debye temperature is that of a Debye spectrum with the same mean frequency, and can lie far from the usual one, which rests on the sound waves.", "The dispersion's lines are in the reciprocal axes of the conventional cell, and run from Γ up to the wave that doubles the primitive cell. A point with * is interpolated, which is least sure for the lowest branches, and can make a real mode imaginary. At ζ = 0 the longitudinal modes have their shift for that direction. On a superlattice under 10 Å across, a low mode with * can be off by half or more, as one was in our test of HfVGe. Here the interpolation may well make the lowest modes too soft.", "Wavevectors q are in the reciprocal axes of the conventional cell.", "The remaining notes are on the crystal's structure and ground state.", "In a wide-gap oxide of Ti, V, Nb, Ta, Mo or W, the gap in r²SCAN is typically 0 to 15% below the measured edge of absorption, by our tests."], "caution": "Some of these results are doubtful; see the notes after them.", "values": {"has_imaginary_modes": false, "highest_frequency_cm-1": 955, "optical_frequencies_at_gamma_cm-1": [73, 78, 89, 92, 97, 98, 105, 111, 116, 121, 123, 124, 132, 134, 138, 147, 151, 163, 168, 175, 189, 196, 197, 199, 206, 218, 220, 225, 232, 241, 242, 255, 256, 259, 260, 265, 273, 274, 275, 287, 289, 291, 293, 295, 298, 301, 312, 316, 321, 329, 340, 347, 355, 374, 382, 389, 404, 430, 432, 444, 455, 459, 468, 482, 485, 491, 493, 520, 530, 533, 564, 568, 602, 607, 620, 626, 647, 648, 658, 736, 747, 804, 813, 815, 862, 874, 924], "highest_longitudinal_frequency_at_gamma_cm-1": 955, "frequencies_at_zone_boundary_cm-1": {"q = (1, 0, 0)": [34, 34, 62, 70, 76, 90, 92, 98, 99, 103, 105, 109, 118, 118, 125, 132, 140, 148, 152, 153, 166, 168, 171, 188, 196, 201, 202, 216, 219, 222, 227, 235, 239, 242, 250, 258, 258, 260, 264, 273, 275, 275, 287, 289, 294, 295, 296, 299, 305, 312, 315, 321, 327, 342, 347, 356, 375, 382, 388, 407, 431, 432, 444, 453, 455, 468, 483, 485, 493, 494, 520, 532, 535, 564, 572, 602, 625, 626, 631, 647, 652, 669, 742, 742, 798, 814, 874, 877, 883, 928], "q = (0, 0, 1/2)": [46, 50, 54, 61, 68, 84, 91, 98, 102, 111, 111, 115, 118, 121, 125, 132, 137, 148, 148, 155, 167, 169, 176, 178, 184, 194, 197, 199, 208, 222, 230, 235, 241, 249, 258, 258, 262, 268, 270, 273, 274, 274, 286, 292, 292, 296, 299, 299, 307, 315, 323, 334, 339, 346, 359, 365, 371, 387, 400, 413, 432, 442, 456, 462, 471, 481, 484, 492, 500, 502, 519, 520, 550, 565, 570, 600, 608, 620, 627, 647, 647, 704, 764, 770, 816, 823, 839, 858, 874, 954], "q = (1, 0, 1/2)": [52, 56, 58, 67, 72, 79, 93, 98, 102, 103, 106, 111, 115, 121, 129, 139, 141, 143, 149, 162, 163, 173, 177, 177, 184, 189, 197, 200, 209, 226, 234, 235, 238, 250, 259, 260, 260, 265, 269, 273, 274, 275, 286, 289, 292, 296, 299, 299, 305, 312, 326, 330, 339, 346, 358, 366, 370, 384, 399, 410, 432, 442, 452, 456, 461, 477, 482, 484, 492, 502, 520, 527, 543, 565, 570, 600, 619, 627, 627, 647, 652, 698, 734, 769, 770, 843, 850, 877, 885, 929], "q = (1/2, 1/2, 1/2)": [54, 73, 100, 108, 111, 116, 120, 125, 129, 135, 140, 141, 146, 151, 158, 161, 168, 171, 184, 190, 190, 191, 192, 194, 196, 205, 216, 220, 238, 240, 247, 249, 250, 251, 258, 262, 267, 271, 296, 298, 308, 312, 326, 326, 344, 344, 353, 354, 360, 361, 371, 372, 383, 383, 394, 394, 400, 400, 422, 424, 439, 439, 448, 448, 455, 455, 473, 474, 484, 485, 526, 527, 596, 598, 615, 616, 663, 666, 686, 689, 734, 747, 776, 777, 794, 796, 816, 820, 864, 866], "q = (1/2, 1/2, 0)": [57, 70, 100, 111, 114, 116, 118, 125, 128, 129, 135, 142, 143, 148, 156, 158, 170, 174, 178, 180, 191, 196, 200, 201, 212, 213, 219, 220, 228, 236, 245, 248, 253, 255, 259, 260, 271, 276, 295, 296, 306, 306, 323, 325, 346, 347, 349, 349, 360, 360, 365, 367, 384, 384, 400, 402, 405, 406, 416, 417, 438, 439, 448, 448, 462, 462, 466, 467, 483, 488, 527, 527, 594, 597, 615, 618, 662, 663, 692, 693, 729, 742, 773, 773, 801, 802, 814, 818, 864, 866]}, "dispersion_cm-1": {"(ζ, 0, 0)": {"ζ = 0": [0, 0, 0, 74, 78, 89, 92, 97, 98, 105, 111, 116, 121, 123, 124, 132, 138, 138, 151, 163, 168, 175, 187, 189, 196, 197, 199, 207, 219, 220, 225, 233, 241, 243, 255, 256, 259, 260, 266, 273, 274, 275, 287, 290, 291, 293, 295, 298, 303, 315, 316, 322, 329, 340, 347, 355, 374, 382, 389, 405, 430, 432, 444, 455, 459, 468, 482, 485, 491, 494, 520, 533, 533, 564, 576, 602, 620, 626, 637, 647, 648, 662, 746, 747, 805, 813, 862, 874, 885, 931], "ζ = 1/2*": [18, 23, 45, 70, 77, 89, 92, 93, 102, 106, 108, 113, 121, 122, 125, 127, 140, 144, 152, 162, 166, 168, 179, 189, 196, 199, 200, 214, 217, 221, 226, 234, 240, 243, 254, 257, 258, 260, 265, 273, 274, 275, 287, 289, 293, 293, 295, 298, 304, 312, 317, 321, 328, 341, 347, 356, 374, 382, 389, 406, 431, 432, 444, 455, 456, 468, 482, 485, 492, 494, 520, 532, 535, 564, 574, 602, 622, 626, 633, 647, 655, 662, 744, 745, 800, 815, 868, 875, 885, 930], "ζ = 1": [34, 34, 62, 70, 76, 90, 92, 98, 99, 103, 105, 109, 118, 118, 125, 132, 140, 148, 152, 153, 166, 168, 171, 188, 196, 201, 202, 216, 219, 222, 227, 235, 239, 242, 250, 258, 258, 260, 264, 273, 275, 275, 287, 289, 294, 295, 296, 299, 305, 312, 315, 321, 327, 342, 347, 356, 375, 382, 388, 407, 431, 432, 444, 453, 455, 468, 483, 485, 493, 494, 520, 532, 535, 564, 572, 602, 625, 626, 631, 647, 652, 669, 742, 742, 798, 814, 874, 877, 883, 928]}, "(0, ζ, 0)": {"ζ = 0": [0, 0, 0, 73, 78, 89, 92, 97, 98, 105, 111, 116, 121, 124, 126, 132, 134, 138, 147, 151, 163, 168, 175, 189, 196, 197, 199, 206, 218, 220, 225, 232, 241, 243, 255, 257, 259, 260, 265, 274, 274, 275, 289, 291, 293, 294, 298, 301, 312, 316, 321, 328, 329, 340, 347, 355, 374, 382, 389, 404, 430, 444, 455, 459, 468, 478, 482, 491, 493, 520, 530, 533, 563, 568, 602, 607, 620, 626, 647, 648, 658, 736, 747, 786, 804, 813, 815, 862, 874, 924], "ζ = 1/2*": [56, 70, 101, 111, 112, 117, 118, 122, 130, 131, 136, 138, 143, 152, 152, 161, 171, 171, 177, 183, 190, 194, 199, 202, 212, 213, 218, 223, 228, 235, 247, 247, 254, 254, 257, 261, 270, 278, 294, 296, 304, 307, 322, 326, 346, 347, 349, 349, 359, 361, 365, 367, 383, 384, 401, 401, 406, 406, 416, 417, 438, 439, 448, 448, 462, 463, 465, 467, 483, 488, 527, 527, 594, 597, 615, 618, 662, 663, 693, 693, 730, 741, 773, 773, 801, 802, 814, 819, 863, 867], "ζ = 1": [34, 34, 62, 70, 76, 90, 92, 98, 99, 103, 105, 109, 118, 118, 125, 132, 140, 148, 152, 153, 166, 168, 171, 188, 196, 201, 202, 216, 219, 222, 227, 235, 239, 242, 250, 258, 258, 260, 264, 273, 275, 275, 287, 289, 294, 295, 296, 299, 305, 312, 315, 321, 327, 342, 347, 356, 375, 382, 388, 407, 431, 432, 444, 453, 455, 468, 483, 485, 493, 494, 520, 532, 535, 564, 572, 602, 625, 626, 631, 647, 652, 669, 742, 742, 798, 814, 874, 877, 883, 928]}, "(0, 0, ζ)": {"ζ = 0": [0, 0, 0, 78, 79, 89, 92, 97, 98, 105, 111, 116, 123, 123, 124, 132, 135, 138, 150, 151, 163, 168, 175, 189, 196, 197, 199, 206, 220, 223, 225, 239, 241, 253, 255, 256, 259, 260, 266, 273, 274, 275, 287, 291, 293, 295, 297, 298, 311, 316, 320, 329, 340, 340, 355, 373, 374, 389, 392, 426, 432, 444, 455, 459, 465, 482, 485, 490, 491, 509, 520, 533, 539, 564, 571, 602, 607, 620, 626, 647, 648, 703, 747, 800, 813, 815, 834, 862, 874, 955], "ζ = 1/4*": [25, 30, 48, 75, 77, 80, 88, 91, 101, 109, 112, 117, 122, 125, 128, 131, 136, 140, 149, 152, 164, 171, 172, 185, 187, 197, 199, 205, 213, 224, 227, 235, 241, 251, 257, 257, 261, 263, 270, 273, 274, 275, 286, 291, 293, 296, 298, 299, 311, 313, 322, 331, 340, 344, 355, 371, 372, 388, 396, 420, 432, 443, 455, 461, 468, 483, 484, 489, 495, 507, 520, 524, 546, 565, 570, 601, 608, 620, 627, 647, 647, 704, 752, 785, 816, 822, 836, 860, 874, 954], "ζ = 1/2": [46, 50, 54, 61, 68, 84, 91, 98, 102, 111, 111, 115, 118, 121, 125, 132, 137, 148, 148, 155, 167, 169, 176, 178, 184, 194, 197, 199, 208, 222, 230, 235, 241, 249, 258, 258, 262, 268, 270, 273, 274, 274, 286, 292, 292, 296, 299, 299, 307, 315, 323, 334, 339, 346, 359, 365, 371, 387, 400, 413, 432, 442, 456, 462, 471, 481, 484, 492, 500, 502, 519, 520, 550, 565, 570, 600, 608, 620, 627, 647, 647, 704, 764, 770, 816, 823, 839, 858, 874, 954]}}, "density_of_states": {"bin_width_cm-1": 50, "percent_of_modes": [1, 5, 12, 9, 10, 11, 8, 9, 6, 6, 3, 3, 4, 3, 2, 3, 3, 2, 1, 0]}, "mean_frequency_cm-1": 363, "mean_frequency_by_element_cm-1": {"K": 121, "Ti": 329, "O": 432}, "debye_temperature_of_the_mean_frequency_K": 696, "widest_gap_cm-1": 0, "zero_point_energy_meV_per_atom": 67.5, "vibrational_free_energy_meV_per_atom": {"50 K": 67, "100 K": 66, "200 K": 57, "298 K": 40, "600 K": -46, "1000 K": -216}, "vibrational_entropy_J_per_K_mol_atoms": {"50 K": 1.2, "100 K": 4.7, "200 K": 12.7, "298 K": 19.6, "600 K": 34.4, "1000 K": 46.5}, "isochoric_heat_capacity_J_per_K_mol_atoms": {"50 K": 2.8, "100 K": 7.9, "200 K": 15.2, "298 K": 19.0, "600 K": 23.0, "1000 K": 24.2}, "isochoric_specific_heat_at_298_K_J_per_g_K": 0.688, "mean_on_site_force_constant_N_per_m": {"K": 39, "Ti": 408, "O": 217}, "rms_displacement_along_one_axis_at_298_K_Å": null, "rms_displacement_along_one_axis_at_0_K_Å": null, "rms_displacement_by_axis_at_298_K_Å": null}, "structure": {"cell": {"a": 18.35, "b": 3.772, "c": 12.035, "beta": 106.77}, "sites": [["K", "4i", 0.0227, 0, 0.329], ["K", "4i", 0.0834, 0, 0.0826], ["Ti", "4i", 0.2537, 0, 0.834], ["Ti", "4i", 0.2971, 0, 0.6042], ["Ti", "4i", 0.3395, 0, 0.3767], ["Ti", "4i", 0.3788, 0, 0.1389], ["O", "4i", 0.1499, 0, 0.8562], ["O", "4i", 0.1913, 0, 0.6407], ["O", "4i", 0.23, 0, 0.4215], ["O", "4i", 0.2681, 0, 0.2007], ["O", "4i", 0.3175, 0, 0.9734], ["O", "4i", 0.3384, 0, 0.7579], ["O", "4i", 0.3783, 0, 0.5395], ["O", "4i", 0.417, 0, 0.318], ["O", "4i", 0.4678, 0, 0.12]], "relaxed_in": "r²SCAN", "starting_structure": "a calculated one from the Materials Project"}, "ground_state": {"method": "r²SCAN", "program": "dft", "energy_above_hull_meV_per_atom": 0, "magnetic_order": "none"}, "notes_on_the_results": {"notes": ["No mode is imaginary at the wavevectors that were calculated. Between them the interpolation dips to 10i cm⁻¹ in a few modes, which is probably its own error.", "The zone's boundary is listed only where a wave doubles the cell. The softest mode there has 53% of its kinetic energy on Ti and 40% on O, and moves the atoms mostly along c.", "The spectrum has no gap wider than 6 cm⁻¹.", "The displacements are unsettled and may be far off, and the sums at 50 to 200 K are less sure than the rest, since they rest on the longest waves, which the interpolation makes too soft."]}, "run_times": {"this_property": ["r²SCAN single point (30 atoms, 40 k-points): 28 s on 4 vCPUs (AMD EPYC).", "r²SCAN single point, 242 runs: from 12 s (30 atoms, 40 k-points) to 49 s (60 atoms, 20 k-points) on 16 vCPUs (AMD EPYC), summing to 95 min.", "r²SCAN DFPT permittivity and Born charges with their ground state (30 atoms, 36 k-points, further k-points of its own for the field's response): 24 s on 16 vCPUs (AMD EPYC).", "phonopy, phonon spectrum and thermal properties from given force constants (30 atoms): 13 s on 4 vCPUs (AMD EPYC).", "phonopy, phonon density of states from given force constants (30 atoms): 5 s on 4 vCPUs (AMD EPYC).", "phonopy, phonon dispersion from given force constants (30 atoms): 2 s on 4 vCPUs (AMD EPYC).", "Together these used 25 vCPU-hours."]}}